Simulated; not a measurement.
{"material": "amorphous Y₅₁Zr₂₉Lu₁₂Ti₈ oxide", "nominal_atomic_percent": {"Lu": 4.47, "O": 62.76, "Ti": 2.98, "Y": 18.99, "Zr": 10.8}, "how_its_cells_were_made": "The learned potential PET-MAD-S 1.6 cooled 6 melts of about 102 atoms (starting temperature 4000 to 4300 K) at 91 to 270 K/ps, with its pressure corrected to DFT's, to 45% of their starting temperature, and then to 300 K in a few ps. VASP, in r²SCAN+rVV10 without spin, then relaxed each glass's atoms and volume at 0 K. Springs kept the hot anions from pairing. So fast a quench leaves more disorder than a real glass has, and the composition may really crystallise or unmix.", "cell": "Number 1 of 6. One cell's values scatter about the glass's.", "atoms_in_the_cell": {"Lu": 5, "O": 64, "Ti": 3, "Y": 19, "Zr": 11}, "structure": {"method": "A learned potential's quench, last relaxed in r²SCAN+rVV10 by our DFT code.", "cubic_cell_side_angstrom": 11.066, "positions_angstrom": {"Lu": [[6.3, 8.32, 6.19], [4.62, 10.88, 3.8], [8.35, 4.58, 0.19], [0.28, 5.52, 1.38], [2.76, 9.34, 6.47]], "O": [[1.22, 6.48, 4.81], [5.29, 2.57, 9.92], [5.6, 2.07, 4.73], [9.92, 9.1, 2.27], [3.02, 5.11, 9.21], [7.83, 2.8, 10.13], [2.72, 0.5, 3.06], [1.84, 7.54, 7.33], [9.12, 8.72, 10.86], [10.49, 6.48, 8.31], [2.43, 1.61, 0.69], [6.34, 9.92, 4.72], [7.5, 6.78, 5.42], [7.47, 8.65, 2.18], [1.48, 0.1, 6.53], [7.47, 5.12, 9.22], [10.07, 5.18, 5.72], [10.0, 3.73, 1.11], [7.61, 1.78, 7.74], [4.12, 11.05, 5.96], [2.13, 2.05, 8.52], [0.05, 2.35, 5.18], [2.76, 2.52, 5.05], [8.21, 0.2, 10.23], [2.91, 10.23, 8.55], [1.8, 6.86, 2.12], [0.72, 9.7, 10.76], [3.74, 5.15, 5.46], [1.29, 4.0, 11.0], [1.32, 3.59, 2.68], [5.92, 10.04, 7.98], [4.24, 7.87, 5.78], [4.77, 10.8, 11.0], [5.3, 1.32, 2.31], [4.92, 2.49, 7.18], [10.27, 10.26, 4.77], [6.93, 3.34, 1.42], [8.01, 1.06, 4.87], [10.77, 1.33, 10.43], [7.39, 7.52, 8.01], [0.03, 0.75, 2.17], [4.67, 6.6, 2.42], [9.89, 3.53, 8.28], [10.42, 8.08, 6.01], [4.12, 9.27, 2.56], [3.94, 4.11, 1.18], [10.41, 9.32, 8.41], [9.93, 6.59, 2.79], [5.4, 6.07, 11.05], [4.39, 7.57, 8.45], [3.59, 8.45, 11.04], [9.71, 6.39, 0.14], [7.3, 4.04, 6.45], [10.06, 0.64, 7.55], [6.09, 4.4, 3.74], [7.98, 0.66, 2.08], [1.95, 9.2, 4.45], [5.31, 5.14, 7.71], [8.21, 9.83, 6.67], [1.5, 4.99, 7.02], [1.07, 6.57, 10.5], [8.65, 3.41, 3.91], [7.55, 6.03, 1.72], [6.31, 8.46, 10.22]], "Ti": [[0.4, 6.65, 6.52], [8.88, 7.66, 1.49], [9.96, 9.97, 6.62]], "Y": [[9.82, 10.71, 0.7], [6.36, 0.56, 6.38], [5.55, 8.25, 1.26], [3.08, 6.34, 0.25], [0.11, 8.21, 3.86], [3.23, 7.34, 3.84], [0.64, 4.7, 9.01], [6.46, 1.29, 0.32], [9.2, 2.66, 5.97], [3.38, 2.53, 2.68], [8.56, 5.8, 7.26], [3.21, 3.04, 10.23], [1.15, 4.15, 4.91], [0.9, 0.57, 4.31], [0.93, 0.08, 8.86], [7.9, 9.47, 9.0], [8.34, 5.51, 3.94], [2.76, 10.38, 1.07], [8.28, 10.23, 3.68]], "Zr": [[0.48, 2.42, 1.13], [10.82, 7.94, 9.94], [6.01, 6.61, 9.22], [6.48, 3.34, 8.54], [5.39, 3.96, 5.66], [4.53, 9.51, 9.45], [9.22, 1.78, 9.11], [5.67, 4.97, 1.8], [3.37, 6.02, 7.35], [3.04, 1.54, 6.75], [7.15, 2.25, 3.31]]}}, "density": {"method": "The volume that VASP's r²SCAN+rVV10 gave after the learned potential's quench.", "known_error": "It was 4% from the measured density (root mean square) in 45 oxide glasses and dense films.", "g_per_cm3": 5.8}, "thermal_conductivity": {"method": "Calculated by the harmonic theory of Allen and Feldman, in r²SCAN+rVV10 without spin, by our plane-wave PAW DFT code. That relaxed the cell's atoms again at its volume, to 0.003 eV/Å, and found its force constants by perturbation theory, at 500 eV and Γ. They were interpolated to 4×4×4 wavevectors, with the long-ranged forces of the Born charges. A mode's diffusivity sums its couplings to the others by the heat flux, and we gave that sum's delta function a Gaussian's standard deviation of 1 meV, which is four spacings of the lower half of the modes. The modes have Bose–Einstein statistics, and the structure is frozen at every temperature. Anharmonicity, the long free paths of sound waves, any electrons' heat and a film's interfaces are left out.", "known_error": "It usually reads low, and it failed its check on films. For about 55 bulk oxide glasses at room temperature, it gave a median 0.8 of the measured value, and 0.65 to 1.1 for eight in ten. About a quarter of those were measured as diffusivities, which we multiplied by our own heat capacities. For 19 oxide and nitride films the median was 0.8 too, but that range was 0.5 to 1.6, and it predicted the changes between one laboratory's films no better than assuming none. In–Zn and In–Ga–Zn oxides read 0.45 to 0.75, and no oxide of Hf or Zr could be checked. Other temperatures are nearly unchecked, and the cold values can be much lower still, as Si₃N₄'s was at 100 K.", "at_300_k_w_per_m_k": 0.937, "along_x_y_and_z_at_300_k_w_per_m_k": [0.93, 0.968, 0.915], "by_temperature_w_per_m_k": {"100 K": 0.477, "150 K": 0.663, "200 K": 0.791, "250 K": 0.878, "300 K": 0.937, "400 K": 1.01, "500 K": 1.05, "600 K": 1.07}}, "dielectric_response": {"method": "Perturbation theory in r²SCAN+rVV10 by our DFT code, on a shifted 2×2×2 mesh, with the ions' part from the harmonic modes at Γ. One soft mode can dominate that part in a cell.", "known_error": "These weren't themselves checked against measurements. In 356 oxide cells both constants were a median 2% above those of a method in VASP, whose static constant erred by about 25% against measured oxides. That one was 1.6 to 1.8 times too high for five of nine films with much La or Zr, and only 0.4 to 0.6 of the four highest measured constants, those of Nb₂O₅, SrTa₂O₆, LaLuO₃ and a bismuth borate.", "electronic_dielectric_constant": 4.28, "static_dielectric_constant": 21.1, "mean_born_charges_e": {"Lu": 3.71, "O": -2.5, "Ti": 4.74, "Y": 3.84, "Zr": 4.92}}, "notes_on_the_results": {"remarks": ["1 of the 6 melts showed Bragg peaks at first, and ended amorphous only when cooled again, faster."]}, "run_times": ["r²SCAN+rVV10 relaxation, perturbation theory with a field and Allen–Feldman sums in our DFT code (102 atoms): 694 s on 16 vCPUs (AMD EPYC)."]}